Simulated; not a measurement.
{"formula": "Ga4Bi3As", "space_group": "R3m", "property": "orbital make-up of the electronic states", "method": {"name": "r²SCAN+rVV10, with Löwdin's projections of the states", "program": "our DFT code", "known_error": "In our tests on 61 crystals, our DFT code and VASP agreed within 0.05 eV on a centre and 1 point on a share nine times in ten, but another choice of orbitals often changes a share by 10 to 60% of itself, and typically moves a centre by 0.1 eV, or by 0.3 for an early metal's d and 0.7 for a metal's p."}, "notes": ["Our DFT code projects the states on free atoms' orbitals, made orthogonal by Löwdin's method, and our own script averages over energy, so counts and shares are approximate.", "A shell's centre is the mean energy of the middle 80% of its filled states, over all its element's atoms, and its marks are the means around their 10% and 90% points. Its count includes its share of the bonds, so a formally empty shell has one too.", "Energies are from the Fermi level, and states are counted down to −17 eV. A shell may have gaps between its marks, so its centre is a mean and needn't be a level. Weight in a distant band can pull a mark far out, and the centre too.", "Densities of states are of both spins, and are converged to about 5%, except beside narrow peaks and in dips. Those at the Fermi level are averaged over about 0.1 eV, so beside a steep edge they take in its tail.", "The rest of the states lies in shells that aren't named, such as most elements' outer s, or in no orbital, as between the atoms.", "These states are calculated without spin–orbit coupling, which would split Bi 6p."], "caution": "The crystal's structure or ground state is in some doubt; see the notes after the results.", "structure": {"cell": {"a": 4.352, "c": 42.706}, "sites": [["Ga", "3a", 0, 0, 0], ["Ga", "3a", 0, 0, 0.2465], ["Ga", "3a", 0, 0, 0.4932], ["Ga", "3a", 0, 0, 0.7399], ["Bi", "3a", 0, 0, 0.1827], ["Bi", "3a", 0, 0, 0.4296], ["Bi", "3a", 0, 0, 0.9358], ["As", "3a", 0, 0, 0.6825]], "relaxed_in": "r²SCAN+rVV10", "starting_structure": "a calculated one from the Alexandria database"}, "values": {"filled_shells": {"Ga 4s": {"electrons_per_atom": 1.2, "centre_eV": -6.8, "lower_mark_eV": -11.9, "upper_mark_eV": -3.8}, "Ga 4p": {"electrons_per_atom": 1.9, "centre_eV": null, "lower_mark_eV": null, "upper_mark_eV": -1.3}, "Bi 6s": {"electrons_per_atom": 1.5, "centre_eV": -11.34, "lower_mark_eV": -12.4, "upper_mark_eV": -7.4}, "Bi 6p": {"electrons_per_atom": 3.2, "centre_eV": -3.03, "lower_mark_eV": -6.6, "upper_mark_eV": -1.0}, "As 4s": {"electrons_per_atom": 1.5, "centre_eV": -11.47, "lower_mark_eV": -12.6, "upper_mark_eV": -7.3}, "As 4p": {"electrons_per_atom": 3.5, "centre_eV": -3.58, "lower_mark_eV": -6.8, "upper_mark_eV": -1.6}}, "states_at_the_fermi_level_per_eV_per_atom": 0.069, "mean_states_per_eV_per_atom_in_ranges_from_the_fermi_level": {"−1.5 to 0 eV": 0.28, "−0.3 to 0 eV": 0.062, "0 to 0.3 eV": 0.061, "0 to 1.5 eV": 0.24}, "shares_at_the_fermi_level_percent": {"Bi 6p": 55, "Ga 4p": 24, "Ga 4s": 9, "As 4p": 7, "As 4s": 3, "Bi 6s": 1, "the rest": 2}, "states_at_the_fermi_level_per_eV_per_atom_of_its_element": {"Ga 4s": 0.012, "Ga 4p": 0.033, "Bi 6s": 0.002, "Bi 6p": 0.1, "As 4s": 0.014, "As 4p": 0.037}}, "ground_state": {"method": "r²SCAN+rVV10", "program": "our DFT code", "energy_above_hull_meV_per_atom": 57, "magnetic_order": "none"}, "notes_on_the_results": {"notes": ["Part of Ga 4p lies far down, among the s bands, which pull its lower mark down to −11.5 eV, and can pull its centre too, which comes out at −4.03 eV, so neither is given as a value.", "Within 1.5 eV of the Fermi level the density of states, per eV and atom and averaged over about 0.1 eV, is highest (0.67) at the upper end of that range. Within 1.5 eV of the Fermi level it is lowest (0.048) at −0.05 eV.", "The remaining notes are on the crystal's structure and ground state.", "The ground state's bands, in r²SCAN+rVV10, touch or overlap only slightly, and that functional can close a real gap."]}, "run_times": {"this_property": ["Our DFT code, r²SCAN+rVV10 single point with density of states (8 atoms, 10×10×10 k-mesh, 18×18×18 k-mesh for the density of states): 97 s on 16 vCPUs (AMD EPYC)."]}}